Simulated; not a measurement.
{"formula": "Ag3SnTe4", "space_group": "I-42m", "property": "phonon-limited electrical resistivity", "method": {"name": "An attempt at harmonic phonons and their coupling to the electrons by linear response in r²SCAN, without spin–orbit coupling, and then at the Boltzmann equation, whose result our own script scales to the converged plasma energy", "program": "dft"}, "notes": ["The second relaxation and the linear response have no dispersion forces."], "caution": "Some of these results are doubtful; see the notes after them.", "structure": {"cell": {"a": 6.314, "c": 12.888}, "sites": [["Ag", "2a", 0, 0, 0], ["Ag", "4d", 0, 0.5, 0.25], ["Sn", "2b", 0, 0, 0.5], ["Te", "8i", 0.2475, 0.2475, 0.1268]], "relaxed_in": "r²SCAN+rVV10", "starting_structure": "a calculated one from the Alexandria database"}, "values": {"resistivity_300K_microohm_cm": null}, "ground_state": {"method": "r²SCAN+rVV10", "program": "dft", "energy_above_hull_meV_per_atom": 45, "magnetic_order": "none"}, "notes_on_the_results": {"notes": ["No value is given. Its Fermi surface has features that are too fine for the mesh. There were 2 runs, in which the phonons' mesh, the k-points and the Fermi surface's mesh stood for supercells of the following widths. At 13, 39 and 103 Å, the Fermi surface wasn't well resolved, and λ was 0.39. At 13, 39 and 155 Å, the same happened. No larger mesh was tried, by our limits on a calculation's memory and time.", "The run's numbers follow all the same. They may be far off.", "The DFT code relaxed the crystal again in r²SCAN, where its volume is 2.0% larger. Linear response gave its harmonic phonons and their coupling to the electrons, on a mesh that stands for a supercell 13 Å wide. The electrons' smearing of 0.4 eV, with which the phonons were calculated, can hide a weak charge-density wave. For the sums over the Fermi surface, the phonons and their coupling were interpolated onto a much denser mesh.", "By the Boltzmann equation, phonons give a perfect crystal 50.6 μΩ cm at 300 K, as the inverse of its mean conductivity. It is 49.8 in the plane of a and b, and 52.3 along c.", "Carriers, in r²SCAN: a plasma energy of 2.70 eV, 0.62 states per eV per atom at the Fermi level, and a root mean square speed of 0.38 × 10⁶ m/s. The plasma energy is a root mean square over directions. It is 2.72 in the plane of a and b, and 2.65 along c. The density of states is averaged over much less than 0.1 eV, and a mean over that range differs from it.", "Scattering: λ = 0.39, and λ_tr = 0.39 with each collision counted by how much it turns the current. Half of λ_tr comes from phonons under 4.7 meV. The lifetime, by Drude's formula, is 13.3 fs.", "In μΩ cm, the resistivity is 1207 λ_tr over the square of the plasma energy in eV, times 0.99 for how fully 300 K excites the phonons, and times 0.80 for the rest: the current favours the states that scatter least, and the bands change within kT of the Fermi level. With only the temperature and the phonons' excitation changed, as in Ziman's formula, it rises by 0.342% per K at 300 K, and falls to 11.2 μΩ cm at 77 K, where that formula errs high. Half of the resistivity at 77 K comes from phonons under 4.2 meV.", "The mean free path, weighted by the current, is 6.81 nm. A square wire 8 nm wide along a, the best of three directions at right angles, would have 89.8 μΩ cm, if its walls scatter every electron diffusely. Wires in other directions may differ: in our two tests on cubic metals, they gave up to 7% more in NiAl, and about twice as much in ReO₃.", "By Drude's formula, the resistivity is scaled from the plasma energy on the Fermi surface's mesh to the converged one. The mean free path isn't scaled, and its change with the mesh isn't given. With an eighth of the points on the mesh for the Fermi surface, the resistivity comes out within 1%, and the wire's differs by under 1%. The density of states on the mesh for the Fermi surface is 14% above the converged one, so λ is probably about as much too high. The figure that is given for the states at the Fermi level is the converged one, and not the mesh's. These numbers are from the run at 13, 39 and 155 Å. The phonons were calculated directly at none of the wavevectors that would double the primitive cell, so an instability there could be missed."], "on_the_method": {"known_error": "In our tests it gave 0.35 to 1.6 times the measured resistivities of 37 compounds, and typically 0.85 times. Those runs had passed the checks that this one failed."}}, "run_times": {"this_property": ["r²SCAN single point, 2 runs (8 atoms): 10 s (32 k-points) and 37 s (392 k-points) on 4 vCPUs (Intel Xeon).", "r²SCAN relaxation (8 atoms, 147 k-points, 5 steps): 29 s on 4 vCPUs (Intel Xeon).", "r²SCAN DFPT electron–phonon coupling with its ground state, Boltzmann resistivity and Eliashberg equations, 2 runs (8 atoms, 243 k-points, 9-point q-mesh): 21 min (4,608-point fine k- and q-mesh) and 23 min (15,552-point fine k- and q-mesh) on 60 vCPUs (Intel Xeon).", "Together these used 44 vCPU-hours."]}}